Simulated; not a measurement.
{"formula": "Ca3Y", "space_group": "P-6m2", "property": "plasma frequency and Fermi velocity", "method": {"name": "r²SCAN", "program": "The DFT code and BoltzTraP2 26.3.1", "known_error": "In our tests on 28 metals, its plasma frequencies missed the measured ones by 13% in the median and were mostly too high, most of all in the magnets Fe and FeSn, at 1.7 and 2.6 times the measured."}, "notes": ["BoltzTraP2 interpolated the bands from 456 irreducible k-points. The sums over the Fermi surface are at 300 K, without spin–orbit coupling. The plasma frequency is Drude's, unscreened. All electrons are taken to have one mean free path λ, which isn't calculated. Correlations that make electrons heavier are left out.", "These are the figures of the magnetic order that is given, and can change much with that order.", "The remaining notes are on the crystal's structure and ground state.", "r²SCAN can give a metal moments that are too large, or that the real one lacks, and can choose the wrong order."], "caution": "The crystal's structure or ground state is in some doubt; see the notes after the results.", "values": {"plasma_frequency_eV": 1.57, "rms_fermi_velocity_1e5_m_per_s": 2.72, "resistivity_times_mean_free_path_1e-16_ohm_m2": 58.2, "lowest_plasma_frequency_eV": 1.05, "highest_plasma_frequency_eV": 1.77, "resistivity_times_mean_free_path_along_best_axis_1e-16_ohm_m2": 46.0, "resistivity_times_mean_free_path_along_worst_axis_1e-16_ohm_m2": 124}, "structure": {"cell": {"a": 3.803, "c": 12.733}, "sites": [["Ca", "1a", 0, 0, 0], ["Ca", "2h", "1/3", "2/3", 0.2587], ["Y", "1b", 0, 0, 0.5]], "relaxed_in": "r²SCAN", "starting_structure": "a calculated one from the Alexandria database"}, "ground_state": {"method": "r²SCAN", "program": "dft", "energy_above_hull_meV_per_atom": 53, "magnetic_order": "antiferromagnetic"}, "notes_on_the_results": {"notes": ["The plasma frequency is 1.77 eV in the ab plane and 1.05 along c, with a root mean square of 1.57. On their own k-mesh, these sums have 0.51 states per eV and atom at the Fermi level.", "The resistivity times λ is 46.0 × 10⁻¹⁶ Ω m² in the ab plane and 124 along c, with a harmonic mean of 58.2.", "The remaining notes are on the crystal's structure and ground state.", "Another structure of this formula, one from Alexandria in space group P4/nmm, lies 16 meV per atom below the crystal."]}, "run_times": {"this_property": ["r²SCAN single point with band energies, 7 runs (8 atoms, 900 k-points, spin-polarised): from 78 s (bands at 66 k-points) to 1.9 min (bands at 320 k-points) on 16 vCPUs (Intel Xeon), summing to 11 min.", "BoltzTraP2, band interpolation and Boltzmann transport, 4 runs (8 atoms, 24 bands): from 7 s (38 irreducible k-points) to 15 s (456 irreducible k-points) on 4 vCPUs (AMD EPYC), summing to 38 s.", "Together these used 3.0 vCPU-hours."]}}